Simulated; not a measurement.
{"formula": "BaSi4O9", "space_group": "P-6c2", "property": "point defect", "of": {"defect": "interstitial H"}, "method": {"name": "HSE06 supercell at one k-point, with the atoms relaxed from where r²SCAN left them after a search in PBEsol, and corrected for its size, with r²SCAN's changes of energy in a larger supercell of 224 atoms", "program": "VASP 6.6.1, with our DFT code for the band gap and the permittivities, and pydefect 0.10.1 for the correction", "known_error": "Hydrogen's levels were 0.09 eV from measured ones on average in eight semiconductors, though in wide gaps it came out deep where a shallow state is also seen; those tests had no larger supercell and no relaxation in the hybrid."}, "notes": ["Charges from +1 to −1 were calculated, in a supercell of 84 atoms whose images lie 11.3 Å apart. There, at one mean-value k-point, away from Γ, VASP relaxed 14 defect structures with PBEsol, and then, with r²SCAN, the best at each charge that the defect held. A relaxation stops, often at its first step in the second functional, once it is predicted to gain under 4 meV more in the first or 8 meV in the second, and that gain is counted. One that runs out of steps may have up to 50 meV left. The size correction (after Kumagai and Oba) uses a static permittivity of 7.6 to 8.3 by axis.", "Only its likeliest places were calculated, so a lower one may have been missed. Only the nearest neighbours are listed, so longer bonds may be left out.", "The remaining notes are on the crystal's structure and ground state.", "The gap in r²SCAN is typically 20 to 30% too narrow, by our tests."], "caution": "Some of these results are doubtful; see the notes after them.", "structure": {"cell": {"a": 6.511, "c": 9.376}, "sites": [["Ba", "2a", 0, 0, 0], ["Si", "2c", "1/3", "2/3", 0], ["Si", "6k", 0.4544, 0.0328, 0.25], ["O", "6k", 0.4024, 0.2567, 0.25], ["O", "12l", 0.1102, 0.4395, 0.107]], "relaxed_in": "r²SCAN", "starting_structure": "a calculated one from the Materials Project"}, "values": {"host_band_gap_eV": 6.19, "stable_charges": [1, -1], "transition_levels": [{"charges": "+1/-1", "above_valence_band_eV": 4.17, "below_conduction_band_eV": 2.02}]}, "ground_state": {"method": "r²SCAN", "program": "our DFT code", "energy_above_hull_meV_per_atom": 9, "magnetic_order": "none"}, "notes_on_the_results": {"notes": ["VASP then relaxed the perfect cell and three of the defect's structures in HSE06, on the same lattice. The perfect cell's atoms moved by up to 0.01 Å, which gained 0.01 eV, and the defect's structures were given the same moves beforehand. The valence-band top is the perfect cell's highest level, moved by r²SCAN's step from its k-point to the true top, and the gap of 6.2 eV is HSE06's by our DFT code.", "With r²SCAN, VASP also relaxed the states that are stable or nearly so in a larger supercell, of 224 atoms whose images lie 14.7 Å apart, and corrected them likewise. That changed their energies by −0.04 eV at +1, 0.00 eV at 0 and −0.02 eV at −1. HSE06 wasn't run in that cell, and its energies at those charges are given the same changes.", "As the Fermi level rises through the gap, the defect's charge goes from +1 to −1. (+1/−1) lies 4.17 eV above the valence-band top and 2.02 eV below the conduction-band bottom. It takes more than one electron at once (negative U), and there the charge 0 lies 0.59 eV higher.", "Counting from the valence-band top, the study from r²SCAN's energies, in the same gap, has (+1/−1) at 4.09 eV.", "At a charge of +1, it has 1 O at 0.99 Å. At a charge of −1, it has 1 Si at 1.59 Å.", "The defect's own relaxation in HSE06 gained 0.02 eV at +1, 0.00 eV at 0 and 0.01 eV at −1.", "From H₂ gas at 1000 K and 1 bar, whatever else that would form, H⁺ costs −1.65 eV with the Fermi level at the valence-band top.", "HSE06 often makes so wide a gap too narrow, by a few tenths of an eV or, in the widest, by over 2 eV, so levels may lie further from one edge or both than is given, and one just inside the true gap may be missed."]}, "run_times": {"this_property": ["Our DFT code, r²SCAN single point (28 atoms, 48 k-points): 16 s on 4 vCPUs (Intel Xeon 6975P-C).", "Our DFT code, HSE06 single point with band energies (28 atoms, 18 k-points, bands at 2 k-points): 70 s on 16 vCPUs (AMD EPYC).", "Our DFT code, r²SCAN single point with band energies (28 atoms, 75 k-points, bands at 4 k-points): 17 s on 4 vCPUs (AMD EPYC).", "Our DFT code, r²SCAN DFPT Γ-point phonons, permittivity and Born charges with their ground state (28 atoms, 48 k-points, further k-points of its own for the field's response): 5 s on one H100 GPU.", "pydefect, finite-size charge corrections, 19 runs: 2 to 3 s each on 4 vCPUs, summing to 39 s.", "Its runs, timed or not, include those on the perfect crystal, and the semilocal search for the defect's structures."]}}